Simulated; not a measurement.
{"formula": "MgRu2Si2", "space_group": "I4/mmm", "property": "Mössbauer parameters", "of": {"nucleus": "99Ru"}, "method": {"name": "r²SCAN", "program": "dft", "known_error": "In our tests its isomer shifts missed 11 measured ones by 0.06 mm/s on average, of a range of 1.9."}, "notes": ["The parameters are for atoms at rest. Velocities are for the γ ray of 89.4 keV. The coupling is eQVzz, for the excited level's tabulated quadrupole moment Q of +231 mb (Stone, IAEA, INDC(NDS)-0833, 2021).", "The isomer shift is against Ru metal, from the density at the nucleus by a straight line that is fitted to the measured shifts of 11 sites. Four of those are complex ions, which we calculated in salts of our own choice. We haven't compared this nucleus's calculated couplings with measured ones."], "structure": {"cell": {"a": 4.128, "c": 9.189}, "sites": [["Mg", "2a", 0, 0, 0], ["Ru", "4d", 0, 0.5, 0.25], ["Si", "4e", 0, 0, 0.3711]], "relaxed_in": "r²SCAN", "starting_structure": "a calculated one, made by putting other elements into a structure from the Materials Project or the Crystallography Open Database and relaxing it with the learned potential PET-OMat"}, "values": {"sites": {"Ru": {"isomer_shift_mm_per_s": -0.32, "quadrupole_coupling_mm_per_s": 0.68, "Vzz_1e21_V_per_m2": 8.72, "asymmetry": 0, "Vzz_axis": "along c"}}}, "ground_state": {"method": "r²SCAN", "program": "dft", "energy_above_hull_meV_per_atom": 33, "magnetic_order": "none"}, "notes_on_the_results": {"notes": ["By Löwdin's projections, Ru's d orbitals hold 7.72 electrons, and dxy + dx²−y² − (dxz + dyz)/2 − dz² is −0.26, with z along the axis of Vzz. These counts move charge from anions to cations, so they compare only between sites with like neighbours, and to about 0.03 electron. A positive imbalance makes Vzz more positive, but uneven p orbitals, which aren't counted, often outweigh it."]}, "run_times": {"this_property": ["r²SCAN single point with electric field gradients, 2 runs (5 atoms): 19 s (3,087 k-points) and 27 s (4,800 k-points) on 4 vCPUs (Intel Xeon).", "r²SCAN single point (5 atoms, 1,152 k-points): 14 s on 4 vCPUs (Intel Xeon).", "Together these used 4.0 vCPU-minutes."]}}